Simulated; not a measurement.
{"formula": "BaCrV2O8", "space_group": "P-3m1", "property": "refractive index and optical absorption", "method": {"name": "r²SCAN+U by independent particles, moved to HSE06's gap, without excitons, local fields, phonons or spin–orbit coupling", "program": "dft", "known_error": "We have no test on magnets, and in our tests on 54 other crystals with direct gaps over 1.2 eV, it missed the refractive index measured below the gap by 3% on average."}, "notes": ["The onsets share the error of HSE06's gap. In our tests on 44 magnetic insulators of 3d metals, HSE06 missed the measured gap, mostly an edge of absorption, by 0.7 eV on average, and was usually too wide.", "The remaining notes are on the crystal's structure and ground state.", "r²SCAN+U can choose the wrong magnetic order, or give one to a crystal that really has none."], "caution": "Some of these results are doubtful; see the notes after them.", "values": {"refractive_index_at_long_wavelengths": 2.1, "electronic_permittivity": 4.41, "refractive_index_at_589_nm": 2.22, "refractive_index_at_589_nm_by_polarisation": {"across c": 2.2, "along c": 2.27}, "birefringence_at_long_wavelengths": 0.056, "birefringence_at_589_nm": 0.085, "abbe_number": null, "onset_of_direct_absorption_at_1_per_μm_eV": 2.93, "onset_above_band_gap_eV": 0.61, "onset_of_direct_absorption_at_10_per_μm_eV": 3.01, "direct_absorption_at_589_nm_per_μm": 0, "efficiency_of_an_ideal_solar_cell_0.5_μm_thick_by_direct_absorption_percent": 9.2}, "structure": {"cell": {"a": 5.452, "c": 7.039}, "sites": [["Ba", "1a", 0, 0, 0], ["Cr", "1b", 0, 0, 0.5], ["V", "2d", "1/3", "2/3", 0.2662], ["O", "2d", "1/3", "2/3", 0.032], ["O", "6i", 0.1588, 0.8412, 0.3379]], "relaxed_in": "r²SCAN+U (U = 1 eV on Cr and 1 eV on V)", "starting_structure": "a calculated one from the Alexandria database"}, "ground_state": {"method": "r²SCAN+U", "program": "dft", "energy_above_hull_meV_per_atom": 53, "magnetic_order": "antiferromagnetic"}, "notes_on_the_results": {"notes": ["Every transition is moved up by 1.56 eV, which makes the least direct gap 2.35 eV, as in HSE06. The band gap in HSE06 is 2.32 eV, and without phonons nothing is absorbed between the two.", "The transition across r²SCAN+U's least direct gap is forbidden or nearly so: its Kane energy 2|p|²/m is under 0.01 eV. No transition at that point up to 3.0 eV higher has a mean Kane energy of 1 eV.", "Direct absorption that is under 1 per μm, but can still matter in a thick piece, begins at the least direct gap of 2.35 eV.", "Some polarisation reaches 1 per μm at 2.37 eV, and at 2.95 eV all of them do, a spread of 0.58 eV. By axis, it is first reached at 2.41 eV across c and 2.92 eV along c. In between, the strongest absorption falls back to 0.22 per μm, at 2.89 eV.", "Up to 9 eV, the mean ε₂, smoothed by 0.1 eV, has peaks of 2.3 at 3.3 eV, 4.9 at 6.8 eV, 3.8 at 7.7 eV and 4.7 at 8.7 eV.", "The mean index rises by 0.1160 from 656 to 486 nm, for an Abbe number of 10.5, which doesn't count, since the crystal absorbs at or near those wavelengths.", "Sunlight (AM1.5G) offers 8.6 mA/cm² above the band gap of 2.32 eV, of which a film 500 nm thick on a mirror, with no reflection at its front, absorbs 5.0. With only the radiative loss of a perfect absorber with that gap, a film's efficiency would be 9.2%. That is as uncertain as the absorption near the edge.", "The shift exceeds the gap that it corrects, so the strength of the absorption near the edge is uncertain. Where that absorption is strong, the index is uncertain too, even at long wavelengths. In a magnet one shift for all transitions is crude, and those within an ion's own shell, which colour many such crystals, are missing.", "The order of its spins splits polarisations that the given structure makes alike, so the spread of the onsets is unsure, and the birefringence may owe something to that order.", "The remaining notes are on the crystal's structure and ground state.", "In our tests on oxides of tetravalent or pentavalent Cr, so narrow a gap in r²SCAN with a U was typically a quarter of HSE06's. So it may be several times too narrow, though the only one that we could set against measurement was too wide."]}, "run_times": {"this_property": ["HSE06 single point with band energies (24 atoms, 30 k-points, bands at 8 k-points, spin-polarised): 1.9 min on 16 vCPUs (AMD EPYC).", "r²SCAN+U single point with independent-particle optics (24 atoms, 144 k-points, 214 bands, k·p interpolation between the k-points, spin-polarised): 2.0 min on 16 vCPUs (AMD EPYC).", "r²SCAN+U single point with independent-particle optics (24 atoms, 144 k-points, 1 k-point for the optics, 72 empty bands, spin-polarised): 43 s on 16 vCPUs (AMD EPYC).", "Together these used 74 vCPU-minutes."]}}